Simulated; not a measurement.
{"property": "capture of carriers at a defect's level", "host": "Hf₀.₅Zr₀.₅O₂ in hafnia's polar orthorhombic form, with Hf and Zr in alternate (001) planes", "formula": "HfZrO4", "space_group": "Pc", "defect": "C on a site of O next to Mg on a site of Hf", "symbol": "C_O–Mg_Hf", "level": "(+3/+2)", "lies_on": "site 2 of O's 4 kinds (2 Hf and 1 Zr at a mean 2.11 Å in the crystal)", "method": "Every value is calculated by DFT, and not measured, in our plane-wave PAW DFT code. Each is under its method's name: the screened hybrid HSE06; DD-r²SCAN, which is r²SCAN with a share of 1/ε∞ = 0.205 of unscreened exact exchange; the middle-range hybrid HISS; or plain r²SCAN, whose gap is too narrow. The cell has 144 sites, on r²SCAN's lattice, with one mean-value k-point and smooth cutoffs centred on 510 eV (HSE06 and HISS) and 540 eV (DD-r²SCAN and r²SCAN). Each charge's start came from a search of many sites, shapes and spins in r²SCAN and HSE06, on an earlier build. HSE06 relaxed those starts. To find two states that a downhill path joins, one charge's structure is then given the other charge and relaxed. Each method relaxed both states at those spins, and followed each along the line through the minima, with closed shells kept unpolarised. Lower electronic states were searched for at both minima's structures, and not at the other points. The points take a looser SCF tolerance than the default, which moved a test's energy by under 0.2 meV. Where the carrier leaves its orbital on the defect, the difference of the two curves is extended as a straight line. Levels have Kumagai and Oba's correction (Phys. Rev. B 89, 195205), and count from that method's own band edges. The ions beyond the cell are added, as a second vibration that a point charge displaces, to the relaxation energies, Huang–Rhys factors, light, barriers and cross-sections. Cross-sections follow Alkauskas, Yan and Van de Walle (Phys. Rev. B 90, 075202), on each method's anharmonic curves. All take HSE06's electron–phonon coupling with the bands within 26 meV of the edge, uncorrected for the cell's charge, and a point charge's Sommerfeld factor at HSE06's harmonic mean mass. That analysis is by our own code. There is no spin–orbit coupling, dispersion term, vibrational entropy or narrowing of the gap by vibrations.", "lab_check": {"result": "This kind missed most of the marks that were set before it was compared with measurements. Only its levels passed. The figures are HSE06's, mostly for Si, Ge and GaN, and no gate oxide or silicon nitride was checked.", "levels": "Passed in HSE06 and DD-r²SCAN, and missed in the other two. 55 of 57 were found, and missed by 0.13 eV on average (10% of the gap), and by up to 0.67. DD-r²SCAN's missed by 0.13, HISS's by 0.18 and r²SCAN's by 0.28. Differences within a host missed by 0.14 eV, which is 90% of their mean size, though those over 0.2 eV had the right sign in 93% of pairs. The only three in oxides (Ga₂O₃ and ZnO) were all about 0.4 eV too shallow (34 to 71% of their depth). HSE06's gaps of GaN and AlN are 8% too narrow, and the other hybrids' 5 to 16% too wide. Oxides' gaps may be further off.", "relaxation_energies": "Missed. 20 were too large by 0.17 eV on average (53% of the measured mean), as an offset and not a factor, and the other hybrids' were larger still. In GaN about 0.07 eV of that comes from how the measured ones are defined. Changes within a host were good to 28%, and those over 0.1 eV had the right sign in 96% of pairs. Ten phonon energies were 37% too low, largely as they leave out the ions beyond the cell.", "light": "Missed. All 16 energies were too low, by 0.45 eV on average (17%; DD-r²SCAN's missed by 12% and HISS's by 11%) and by up to 1.3 in ZnO, though changes over 0.2 eV within a host all had the right sign. Ten widths in GaN were within 11% on average, but their order was unreliable.", "cross_sections": "Missed badly. 30 of 44 got a value. The 16 that release under three times their relaxation energy were off by a median factor of 10, and by up to 10⁵. The other 14 were off by a median factor of about 6,000, and by up to 10¹⁰ or more, nearly all too low, as were all 7 at attractive centres.", "barriers": "Missed. The cross-sections' own had a value for only 11, which missed by 0.02 eV on average, or as much as their size. Of the 16 classical barriers on the curves, 8 were under 0.1 eV, and the rest were 0.12 to 2.3 eV. So a high barrier or a small cross-section here doesn't show that the real capture is slow."}, "known_error": "A random sample, of 69 levels of 25 defects, was repeated in HSE06 in a cell about twice as large, at one k-point. In gaps over 2 eV the levels moved by 0.3% of the gap on average, the relaxation energies by 1.5% of their mean and the barriers by 5% of theirs. In narrower gaps those were 1.3%, 7% and 27%, the last mostly in a few cases. Cross-sections typically moved under twofold, but at worst by over 10⁵ (in Ge). By the later, fuller set of those repeats, about one in nine distances between the minima, and one in seven Huang–Rhys factors, moved by 10% or more. Searching 26 crossings in all coordinates changed their barriers by about 20% of their mean, and lowered 5 by over 0.1 eV. In a small cell, VASP's HSE06 repeated 172 sums of the two relaxation energies to 0.3% of their mean in the wider gaps, and to 0.5% in the narrower. In one more it ended in another electronic state, and was 55% higher. A barrier that rests on an extended curve is rough. Searching 61 defects again, with three times the random moves, found a lower state at 7 of their 183 stable charges (4%).", "definitions": "Q is the mass-weighted distance along the straight line from the higher charge's minimum (x = 0) to the lower's (x = 1). A charge's relaxation energy is its energy at the other's structure above its own minimum. Its phonon energy is from the cell's curvature along Q about that minimum, and its Huang–Rhys factor counts the phonons in its relaxation. A barrier on the curves is the least classical energy at which the two states meet, with the carrier at its band's edge. Tunnelling or a crossing off the line can make a real activation energy far lower, and a repulsive centre's field adds to it. Marcus's is (released − λ)²/4λ, for the mean relaxation energy λ, where the two are within twofold. A capture is inverted if it releases more than the final charge's relaxation energy. Light's energies are vertical ones, between the level and that band's edge. They're given where they lie in the gap and both charges keep the carrier on the defect, and don't show that it glows. A width is at half height, for a Gaussian. It takes one vibration along the line for all those in the cell, and so is narrower than they would give wherever soft and stiff ones both take part. A cross-section is for direct capture by many phonons alone, into one final structure, and is the coefficient over √(3kT/m), with the density-of-states mass. It leaves out capture through excited or hydrogen-like states, other vibrations, Auger capture and light, so a real one can be far larger. The carrier is taken to be in its band, though many oxides trap holes by themselves. A host's atom between the sites, with an empty site beside it, has sometimes just swung aside by about 1 Å, with its bonds whole. A small v is a vacancy.", "notes_with_values_in_HSE06_unless_they_name_another_method": ["In this host HSE06 traps a hole with no defect, about 0.35 eV from its band's edge. So a defect binds one only by as much as its level is deeper than that.", "Some of these results are doubtful; see the notes after them."], "band_gap_eV": {"HSE06": 5.62, "DD-r²SCAN": 6.33, "HISS": 6.49, "r²SCAN": 4.47}, "level_above_valence_band_eV": {"HSE06": 0.76, "DD-r²SCAN": 1.12, "HISS": 1.21, "r²SCAN": 0.1}, "distance_between_the_minima_u½Å": {"HSE06": 2.54, "DD-r²SCAN": 2.56, "HISS": 2.59, "r²SCAN": 2.33}, "longest_move_of_an_atom_Å": {"HSE06": 0.25, "DD-r²SCAN": 0.26, "HISS": 0.26, "r²SCAN": 0.23}, "part_of_each_relaxation_energy_from_ions_beyond_the_cell_eV": 0.29, "states": [{"charge": 3, "net_spin_μB": 1, "structure_in_HSE06": "One Mg lies 0.80 Å from a 7-fold site of Hf, with 5 O at 1.91 to 2.21 Å and 1 C at 2.42 Å. One C lies between the sites, with 2 O at 1.23 Å, 1 Mg at 2.42 Å, 1 Hf at 2.60 Å and 1 Zr at 2.91 Å. A 3-fold site of O is empty, 2.71 Å from the Mg and 1.62 Å from the C. Those two atoms are 2.42 Å apart. Of the host's other atoms, these have drawn apart: Hf–O from 2.14 to 2.97 Å.", "relaxation_is_a_rough_one_from_an_extended_curve_in": "HSE06 and r²SCAN", "relaxation_energy_eV": {"HSE06": 1.31, "DD-r²SCAN": 1.33, "HISS": 1.52, "r²SCAN": 1.09}, "phonon_energy_meV": {"HSE06": 36, "DD-r²SCAN": 37, "HISS": 38, "r²SCAN": 35}, "Huang_Rhys_factor": {"HSE06": 32.0, "DD-r²SCAN": 32.0, "HISS": 35.0, "r²SCAN": 26.0}}, {"charge": 2, "net_spin_μB": 0, "structure_in_HSE06": "One Mg lies 0.59 Å from a 7-fold site of Hf, with 6 O at 1.92 to 2.30 Å and 1 C at 2.36 Å. One C lies between the sites, with 2 O at 1.28 to 1.31 Å, 1 Hf at 2.33 Å and 1 Mg at 2.36 Å. A 3-fold site of O is empty, 2.59 Å from the Mg and 1.42 Å from the C. Those two atoms are 2.36 Å apart. Of the host's other atoms, these have drawn apart: Hf–O from 2.14 to 2.91 Å.", "relaxation_energy_eV": {"HSE06": 1.66, "DD-r²SCAN": 1.73, "HISS": 1.85, "r²SCAN": 1.45}, "phonon_energy_meV": {"HSE06": 45, "DD-r²SCAN": 46, "HISS": 47, "r²SCAN": 45}, "Huang_Rhys_factor": {"HSE06": 34.0, "DD-r²SCAN": 35.0, "HISS": 37.0, "r²SCAN": 30.0}}], "electron_capture": {"reaction": "C_O–Mg_Hf(+3) + e⁻ → C_O–Mg_Hf(+2)", "centre": "attractive", "energy_released_eV": {"HSE06": 4.85, "DD-r²SCAN": 5.21, "HISS": 5.29, "r²SCAN": 4.37}, "Marcus's_barrier_eV": {"HSE06": 1.92, "DD-r²SCAN": 2.21, "HISS": 1.93, "r²SCAN": 1.89}, "emitted_light_eV": {"HSE06": 3.2, "DD-r²SCAN": 3.48, "HISS": 3.44, "r²SCAN": 2.92}, "its_width_at_0_K_eV": {"HSE06": 0.67, "DD-r²SCAN": 0.69, "HISS": 0.71, "r²SCAN": 0.65}, "doubts_on_the_cross_section": "An attractive centre often captures much faster through its hydrogen-like states.", "direct_multiphonon_cross_section_at_300_K_cm²": {"HSE06": "under 1e-24", "DD-r²SCAN": "under 1e-24", "HISS": "under 1e-24", "r²SCAN": "under 1e-24"}, "in_HSE06": {"coupling_eV_per_u½Å": 0.05, "coupling_taken_at": "C_O–Mg_Hf(+3)", "Sommerfeld_factor_at_300_K": 28.0}}, "hole_capture": {"reaction": "C_O–Mg_Hf(+2) + h⁺ → C_O–Mg_Hf(+3)", "centre": "repulsive", "energy_released_eV": {"HSE06": 0.76, "DD-r²SCAN": 1.12, "HISS": 1.21, "r²SCAN": 0.1}, "barrier_rests_on_an_extended_curve_in": "HSE06 and r²SCAN", "barrier_on_the_curves_eV": {"HSE06": 0.07, "DD-r²SCAN": 0.01, "HISS": 0.02}, "Marcus's_barrier_eV": {"HSE06": 0.09, "DD-r²SCAN": 0.03, "HISS": 0.03, "r²SCAN": 0.27}, "absorbed_light_that_frees_the_carrier_eV": {"HSE06": 2.42, "DD-r²SCAN": 2.85, "HISS": 3.06, "r²SCAN": 1.55}, "direct_multiphonon_cross_section_at_300_K_cm²": {"HSE06": 4.5e-19, "DD-r²SCAN": 3.6e-18, "HISS": 2.4e-18, "r²SCAN": 3.2e-22}, "its_range_among_the_hybrids_in_decades": 0.9, "in_HSE06": {"coupling_eV_per_u½Å": 0.023, "coupling_taken_at": "C_O–Mg_Hf(+3)", "Sommerfeld_factor_at_300_K": 0.00048, "coefficient_at_300_K_cm³_per_s": 3.3e-12, "cross_section_cm²": {"150 K": 2.7e-20, "450 K": 1.9e-18}, "its_activation_energy_near_300_K_eV": 0.1}}, "agreement_between_methods": {"the_level_lies": {"in the gap's lower half": "HSE06, DD-r²SCAN, HISS and r²SCAN"}, "the_lower_barrier_on_the_curves_is": {"the hole's": "HSE06, DD-r²SCAN, HISS and r²SCAN"}, "the_electron's_capture_is": {"inverted": "HSE06, DD-r²SCAN, HISS and r²SCAN"}, "the_hole's_capture_is": {"not inverted": "HSE06, DD-r²SCAN, HISS and r²SCAN"}, "range_of_λ_among_the_hybrids_as_percent_of_its_mean": 13}, "atoms_in_HSE06": {"orbital_that_takes_the_carrier": "By Löwdin's projections at x = 0.5 and one k-point, which can make like atoms differ, it has 35% on C1 (mostly p), 16% on O2 (mostly p), 14% on O1 (mostly p) and 11% on Hf1 (mostly d), and 2% on the half of the atoms that is furthest from the defect.", "bonds_and_near_distances_that_change_most_Å_from_+3_to_+2": ["Hf1–C1 2.599 → 2.335", "O2–Mg1 2.538 → 2.300", "Zr2–O1 2.486 → 2.378", "O1–Mg1 2.205 → 2.125", "O2–C1 1.235 → 1.309", "Zr3–O10 2.300 → 2.230"], "columns": "atom | place at x = 0, in Å from the defect's middle | move to x = 1, in Å | moments at x = 0 and 1, in μB | Bader charges likewise", "nearest_atoms": ["Mg1 | -0.89 -1.35 0.10 | -0.02 0.22 0.05 | 0.01 0.00 | 1.75 1.75", "C1 | -0.13 0.91 0.47 | 0.21 0.08 -0.12 | 0.40 0.00 | 1.65 1.15", "O1 | -0.96 0.79 -0.43 | 0.03 0.12 -0.01 | 0.16 0.00 | -1.27 -1.36", "O2 | -0.19 0.53 1.64 | 0.03 -0.01 -0.10 | 0.18 0.00 | -1.27 -1.35", "O3 | -2.17 -1.64 1.48 | -0.01 0.00 0.00 | 0.00 0.00 | -1.43 -1.43", "O4 | 0.45 -1.87 -1.20 | -0.03 0.03 0.03 | 0.00 0.00 | -1.46 -1.46", "O5 | -2.39 -1.67 -1.17 | 0.01 0.01 0.02 | 0.00 0.00 | -1.41 -1.42", "O6 | 0.54 -1.93 1.44 | -0.02 -0.03 0.01 | 0.00 0.00 | -1.43 -1.42", "Hf1 | 2.04 2.33 0.23 | -0.02 -0.04 -0.01 | 0.10 0.00 | 2.70 2.70", "Zr1 | 1.66 -0.70 -2.56 | -0.02 0.01 0.01 | 0.00 0.00 | 2.72 2.72", "O8 | 0.49 3.13 1.47 | 0.03 0.05 0.00 | 0.03 0.00 | -1.37 -1.37", "O11 | -2.74 1.12 1.92 | -0.04 0.01 0.04 | 0.02 0.00 | -1.36 -1.37", "Zr2 | -0.96 2.14 -2.51 | 0.00 -0.01 0.04 | 0.01 0.00 | 2.73 2.74", "Zr3 | 1.60 4.49 -2.40 | -0.01 0.00 0.00 | 0.00 0.00 | 2.74 2.75"]}, "curves_in_HSE06": {"columns": "x | Q in u½Å | the cell's energy in eV above its own minimum, of C_O–Mg_Hf(+3) | of C_O–Mg_Hf(+2). Brackets mark a point that the curve leaves out, as one charge's electrons are changing their state there or before it, and a dash one that wasn't obtained.", "points": ["-1.74 | -4.43 | 2.538 | (7.106)", "-1.23 | -3.13 | 1.373 | 5.415", "-0.78 | -1.99 | 0.584 | 3.815", "-0.37 | -0.94 | 0.135 | 2.424", "0.00 | 0.00 | 0.000 | 1.370", "0.25 | 0.64 | 0.064 | 0.797", "0.50 | 1.27 | 0.257 | 0.366", "0.75 | 1.91 | 0.569 | 0.094", "1.00 | 2.54 | (0.958) | 0.000", "1.31 | 3.32 | (1.302) | 0.151", "1.61 | 4.09 | – | 0.611", "1.91 | 4.86 | – | 1.410", "2.22 | 5.66 | – | 2.611"]}, "host_crystal": {"primitive_cell_Å": ["0.0000 5.0511 0.0000", "-0.0077 0.0000 5.0781", "5.2654 0.0000 -0.0080"], "supercell_matrix": [[-2, 1, -1], [1, -2, -1], [-1, -2, 1]], "nearest_image_Å": 12.5, "means_over_directions_in_r²SCAN": {"optical_permittivity": 4.88, "static_permittivity": 23.6, "mean_longitudinal_optical_phonon_meV": 83}, "masses_of_one_band_and_valley_in_HSE06": {"electron": {"density_of_states": 1.8, "harmonic_mean": 1.8}, "hole": {"density_of_states": 2.5, "harmonic_mean": 1.7}}}, "notes_on_the_results": {"notes_with_values_in_HSE06_unless_they_name_another_method": ["This C_O–Mg_Hf(+3) lies 1.00 eV above the lowest that was found at that charge, which lies on site 3 of O's 4 kinds (2 Hf and 2 Zr at a mean 2.19 Å in the crystal). The level between the two charges' lowest states, which needs a change of site, is at 1.76 eV from the valence band's edge.", "In C_O–Mg_Hf(+3), C has left its site.", "C_O–Mg_Hf(+3) is never the lowest charge (a negative U), by at least 0.68 eV: +4 and +2 are equal at 2.44 eV from the valence band's edge, though their lowest states and its own aren't all on one kind of site.", "In C_O–Mg_Hf(+2), C has left its site."]}, "run_times": ["HSE06 relaxation and search for lower electronic states in our DFT code, 4 runs (144 atoms): 29 to 45 s each on one H100.", "HSE06 in our DFT code: both charges' relaxations, the points of both curves, and the searches for lower electronic states (144 atoms): 205 s on one H100.", "HSE06 relaxation of the perfect supercell, and band edges in the primitive cell, in our DFT code (144 atoms): 24 s on one H200.", "HSE06 electron–phonon couplings with the band edges in our DFT code (144 atoms): 138 s on one H100.", "DD-r²SCAN in our DFT code: both charges' relaxations, the points of both curves, and the searches for lower electronic states (144 atoms): 243 s on one H100.", "DD-r²SCAN relaxation of the perfect supercell, and band edges in the primitive cell, in our DFT code (144 atoms): 24 s on one H200.", "HISS in our DFT code: both charges' relaxations, the points of both curves, and the searches for lower electronic states (144 atoms): 261 s on one H100.", "HISS relaxation of the perfect supercell, and band edges in the primitive cell, in our DFT code (144 atoms): 34 s on one H200.", "r²SCAN in our DFT code: both charges' relaxations, the points of both curves, and the searches for lower electronic states (144 atoms): 993 s on 32 vCPUs (Intel Xeon 6975P-C).", "r²SCAN relaxation of the perfect supercell, and band edges in the primitive cell, in our DFT code (144 atoms): 17 s on 32 vCPUs (AMD EPYC)."]}